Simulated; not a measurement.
{"formula": "La4Rh3", "space_group": "R-3m", "property": "optical response and colour of a metal", "method": {"name": "r²SCAN", "program": "dft", "known_error": "In our tests on 21 metals, its reflectance near 633 nm missed the measured one by 4 percentage points in the median, but by 19 to 28 in copper, TiN and AuAl₂, and in an earlier test by 38 in VN."}, "notes": ["The spectrum is that of independent particles, without local fields or spin–orbit coupling. The free electrons' damping isn't calculated, but taken as 0.1 eV. The transitions between bands are smeared by 0.1 eV, and their lifetimes, which would smooth peaks and dips, are left out.", "A reflectance is a flat surface's at normal incidence, and the colour is that of its mirror reflection in daylight. They and ε are means over polarisations. The film is free-standing and has that mean ε, and the sunlight is AM1.5G. The sphere is far smaller than the wavelength, and a value for a range is a mean over photon energy.", "r²SCAN misplaces the f levels of La, so the transitions from or to them are unreliable.", "The lowest plasmon is taken as the first energy at which ε₁ rises through zero with an ε₂ under 2, or under 5 if that zero is sharp. The strongest peak of energy loss can lie far higher. Over 8 eV ε₁ often grazes zero, so the plasmon can be many eV wide, and another zero could have counted. Its energy hasn't been tested against measurement."], "structure": {"cell": {"a": 4.997, "c": 25.071}, "sites": [["La", "6c", 0, 0, 0.1249], ["La", "6c", 0, 0, 0.3751], ["Rh", "3a", 0, 0, 0], ["Rh", "6c", 0, 0, 0.2477]], "relaxed_in": "r²SCAN", "starting_structure": "a calculated one from the Alexandria database"}, "values": {"unscreened_plasma_energy_of_free_electrons_eV": 3.2, "least_unscreened_plasma_energy_over_polarisations_eV": 2.75, "polarisation_of_plasmon_and_onset": "across c", "lowest_plasmon_eV": 11.04, "interband_onset_eV": null, "reflectance_percent": {"450 nm": 49, "550 nm": 48, "633 nm": 50, "650 nm": 50}, "permittivity_at_633_nm": {"ε1": 1.7, "ε2": 18}, "interband_ε2": {"0.5 eV": 56, "0.75 eV": 37, "1 eV": 34, "1.25 eV": 29, "1.5 eV": 23, "2 eV": 17, "3 eV": 16, "5 eV": 8.6}, "colour_CIELAB": {"L*": 75, "a*": 1, "b*": 0, "C*": 1}, "sunlight_absorbed_by_an_opaque_piece_percent": 45, "daylight_through_a_10_nm_film_percent": 26, "width_of_hyperbolic_range_eV": 0.0, "absorption_of_a_small_sphere_in_water_um2_per_um3": {"400 to 700 nm": 14, "700 to 1350 nm": 5.7}, "mean_interband_ε2_from_800_to_2500_nm": 34}, "ground_state": {"method": "r²SCAN", "program": "dft", "energy_above_hull_meV_per_atom": 82, "magnetic_order": "none"}, "notes_on_the_results": {"notes": ["The free electrons' plasma energy is 3.20 eV (3.4 across c and 2.8 along c). The plasmon is given for light polarised across c, where the crystal conducts best. That polarisation's ε₁ first rises through zero at 1.01 eV, but with an ε₂ of 27 that is too damped to count as a plasmon. The lowest zero that is sharp, or has little loss, is the plasmon at 11.04 eV.", "Up to 8 eV, the mean ε₂ of the transitions between bands has a local peak of 4.2 at 7.3 eV. For light polarised across c, the ε₂ of the transitions between bands is already over 1 at 0.3 eV, the lowest energy that is looked at, so no onset is given. A clear window, in which it stays under 1 just above the plasmon, is looked for only where the plasmon lies under 5 eV.", "At 633 nm, depending on the polarisation, it reflects 52% across c and 47% along c, a contrast of 5 points.", "The absorption of a small sphere of it in water has no strong, clear peak between 0.5 and 5 eV, but rises to 61 μm² per μm³ by 5 eV. The sphere's plasmon needs ε₁ near −3.5 and a small ε₂.", "From 1.11 eV to 1.83 eV, ε₁ is negative for one polarisation and positive for another, and that is the widest of several such stretches. But to count as hyperbolic it has to be larger in size than ε₂ in both, and no such range is 0.05 eV wide. Within that stretch it comes nearest at 1.40 eV, where ε is 3.8 + 24i across c and −9.5 + 25i along c.", "The remaining notes are on the crystal's structure and ground state.", "The crystal lies 82 meV per atom above another structure of this formula, a measured one (COD 1541074) in space group I-43d."]}, "run_times": {"this_property": ["r²SCAN single point with independent-particle optics (7 atoms, 392 k-points, 163 bands, k·p interpolation between the k-points): 2.3 min on 4 vCPUs (Intel Xeon)."]}}